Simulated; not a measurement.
{"formula": "Zr4C3N", "space_group": "R-3m", "property": "orbital make-up of the electronic states", "method": {"name": "r²SCAN, with Löwdin's projections of the states", "program": "our DFT code", "known_error": "In our tests on 61 crystals, our DFT code and VASP agreed within 0.05 eV on a centre and 1 point on a share nine times in ten, but another choice of orbitals often changes a share by 10 to 60% of itself, and typically moves a centre by 0.1 eV, or by 0.3 for an early metal's d and 0.7 for a metal's p."}, "notes": ["Our DFT code projects the states on free atoms' orbitals, made orthogonal by Löwdin's method, and our own script averages over energy, so counts and shares are approximate.", "A shell's centre is the mean energy of the middle 80% of its filled states, over all its element's atoms, and its marks are the means around their 10% and 90% points. Its count includes its share of the bonds, so a formally empty shell has one too.", "What a shell has below the lowest energy that is counted, as in the 2s bands of N, O and F, is left out, so its count can be short.", "Energies are from the Fermi level, and states are counted down to −12 eV. A shell may have gaps between its marks, so its centre is a mean and needn't be a level. Weight in a distant band can pull a mark far out, and the centre too.", "Densities of states are of both spins, and are converged to about 5%, except beside narrow peaks and in dips. Those at the Fermi level are averaged over about 0.1 eV, so beside a steep edge they take in its tail.", "The rest of the states lies in shells that aren't named, such as most elements' outer s, or in no orbital, as between the atoms. Most metals' empty p shells aren't projected on, so their neighbours' counts and shares take in part of that weight."], "caution": "The crystal's structure or ground state is in some doubt; see the notes after the results.", "structure": {"cell": {"a": 3.314, "c": 32.417}, "sites": [["Zr", "6c", 0, 0, 0.1241], ["Zr", "6c", 0, 0, 0.3745], ["C", "3a", 0, 0, 0], ["C", "6c", 0, 0, 0.2481], ["N", "3b", 0, 0, 0.5]], "relaxed_in": "r²SCAN", "starting_structure": "a calculated one from the Materials Project"}, "values": {"filled_shells": {"Zr 4d": {"electrons_per_atom": 2.6, "centre_eV": -3.74, "lower_mark_eV": -8.8, "upper_mark_eV": -1.7}, "C 2p": {"electrons_per_atom": 3.3, "centre_eV": -3.08, "lower_mark_eV": -4.7, "upper_mark_eV": -1.7}, "N 2p": {"electrons_per_atom": 4.2, "centre_eV": -4.55, "lower_mark_eV": -5.7, "upper_mark_eV": -2.4}}, "states_at_the_fermi_level_per_eV_per_atom": 0.14, "mean_states_per_eV_per_atom_in_ranges_from_the_fermi_level": {"−1.5 to 0 eV": 0.13, "−0.3 to 0 eV": 0.12, "0 to 0.3 eV": 0.2, "0 to 1.5 eV": 0.28}, "shares_at_the_fermi_level_percent": {"Zr 4d": 66, "C 2p": 25, "N 2p": 6, "the rest": 3}, "states_at_the_fermi_level_per_eV_per_atom_of_its_element": {"Zr 4d": 0.18, "C 2p": 0.09, "N 2p": 0.07}}, "ground_state": {"method": "r²SCAN", "program": "our DFT code", "energy_above_hull_meV_per_atom": 7, "magnetic_order": "none"}, "notes_on_the_results": {"notes": ["Within 1.5 eV of the Fermi level the density of states, per eV and atom and averaged over about 0.1 eV, is highest (0.36) at +1.30 eV. Within 1.5 eV of the Fermi level it is lowest (0.11) at −1.20 eV.", "The remaining notes are on the crystal's structure and ground state.", "The crystal lies 7 meV per atom above another structure of this formula, one from our own calculations in space group Pm-3m."]}, "run_times": {"this_property": ["Our DFT code, r²SCAN single point with density of states (8 atoms, 12×12×12 k-mesh, 23×23×23 k-mesh for the density of states): 21 s on 16 vCPUs (AMD EPYC)."]}}